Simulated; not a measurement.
{"formula": "La2Y3Ir2", "space_group": "C2/m", "property": "relaxed structure and formation energy", "method": {"name": "r²SCAN", "program": "our DFT code", "known_error": "On alloys and other crystals with few anions or none in our tests, it missed measured formation enthalpies by 0.05 eV per atom and volumes by 1.5% on average. Its competing phases and elements may have used any of our builds. Put on one zero, their energies agreed within 0.13 meV per atom in nine of ten, but about one magnetic run in fifty ended in another state."}, "notes": ["A learned potential took the relaxation's first steps, and DFT finished it. No distortion of lower symmetry was looked for, except any that an order of spins or orbitals brings, so the crystal may be unstable against one.", "The values with spin–orbit coupling rest on a further run, with no atom moved and the spins started along c. All the others leave it out. In our tests on six compounds, our DFT code and VASP differed by 0.01 eV per atom on average in the coupling's effect on the formation energy.", "The hull is built from a list of measured and predicted phases of these elements, in the same method. Most of those were relaxed by a learned potential and then loosely by DFT, which in a few left the potential's cell as it was.", "In our tests the cohesive energies of 22 transition metals missed by 0.4 eV per atom on average, and a compound carries its elements' errors in proportion.", "The states at the Fermi level are averaged over about 0.1 eV.", "A label such as Y1 counts that element's sites, in the structure's order.", "The formation energy is relative to double hcp La, hcp Y (ferromagnetic in r²SCAN, unlike the real metal; the moments lower that metal by about 40 meV per Y atom) and fcc Ir.", "Our list of phases has no other structure of this formula, so none was compared."], "caution": "Some of these results are doubtful; see the notes after them.", "structure": {"cell": {"a": 12.535, "b": 3.842, "c": 9.253, "beta": 116.53}, "sites": [["La", "4i", 0.3273, 0, 0.1979], ["Y", "2a", 0, 0, 0], ["Y", "4i", 0.1205, 0, 0.4219], ["Ir", "4i", 0.3223, 0, 0.7557]], "relaxed_in": "r²SCAN", "before_relaxation": {"source": "a calculated one from the Alexandria database", "space_group": "C2/m", "cell": {"a": 12.444, "b": 3.854, "c": 9.206, "beta": 116.12}, "sites": [["La", "4i", 0.3301, 0, 0.1954], ["Y", "2a", 0, 0, 0], ["Y", "4i", 0.1202, 0, 0.4248], ["Ir", "4i", 0.3231, 0, 0.7575]]}}, "values": {"formation_energy_eV_per_atom": -0.625, "energy_above_hull_meV_per_atom": 29, "cohesive_energy_eV_per_atom": 5.55, "band_gap_eV": 0.0, "states_at_fermi_level_per_eV_per_atom": 0.97, "unenhanced_sommerfeld_coefficient_mJ_per_K2_per_mol_of_atoms": 2.29, "density_g_per_cm3": 7.74, "volume_Å3_per_atom": 28.47, "magnetic_order": "ferromagnetic", "kind_of_order_is_decided_in_this_method": false, "net_moment_μB_per_formula_unit": 0.32, "formation_energy_with_spin_orbit_eV_per_atom": -0.611, "band_gap_with_spin_orbit_eV": 0.0, "dimensions_of_bonding": 3, "is_polar": false, "nearest_neighbours_Å": {"Y–Ir": 2.82, "La–Ir": 2.85}, "neighbours": {"La": "2 Ir at 2.85 Å (85° apart), 8 Y at 3.67 to 3.98 Å and 4 La (2 at 3.81 and 2 at 3.84 Å)", "Y1": "4 Ir at 3.04 Å, 4 Y (2 at 3.50 and 2 at 3.84 Å) and 6 La (2 at 3.67 and 4 at 3.91 Å)", "Y2": "3 Ir (2 at 2.82 and 1 at 2.99 Å), 6 Y at 3.48 to 3.89 Å and 4 La (2 at 3.80 and 2 at 3.83 Å)", "Ir": "5 Y (2 at 2.82, 1 at 2.99 and 2 at 3.04 Å) and 2 La at 2.85 Å"}, "shortest_distances_of_other_pairs_Å": {"Ir–Ir": 3.84}, "lowest_mixture_of_other_formulas": [{"formula": "Y5Ir2", "space_group": "C2/c", "share_of_atoms": 0.6, "formation_energy_eV_per_atom": -0.685, "structure_is_from": "the Materials Project"}, {"formula": "La5Ir2", "space_group": "C2/c", "share_of_atoms": 0.4, "formation_energy_eV_per_atom": -0.608, "structure_is_from": "the Materials Project"}], "energy_above_that_mixture_meV_per_atom": 29}, "notes_on_the_results": {"notes": ["The relaxed crystal is itself among the listed phases, one from Alexandria.", "The magnetic order is undecided, since a rougher run with opposed spins, which are slight within the atomic spheres, ended near or below parallel spins and wasn't followed up. DFT often gives a metal weak moments that the real one lacks, so this one's may not be real.", "Its states at the Fermi level have no value with spin–orbit coupling, since the ground state and the further runs with it and without it don't all have the same net moment, which may or may not be the coupling's doing.", "The moments vanish in a run with spin–orbit coupling, so the magnetic order that is given may exist only without it."]}, "run_times": {"relaxation_and_ground_state": ["The learned potential PET-MAD, first guess at the structure, which DFT may not use (7 atoms): 11 s on 4 vCPUs (AMD EPYC).", "Our DFT code, r²SCAN single point, 11 runs (7 atoms): from 14 s (189 k-points, light settings) to 1.8 min (189 k-points, spin-polarised, light settings) on 4 vCPUs (AMD EPYC), summing to 8.7 min.", "Our DFT code, r²SCAN single point (7 atoms, 432 k-points, spin-polarised): 37 s on 16 vCPUs (AMD EPYC).", "Our DFT code, r²SCAN relaxation, 2 runs (7 atoms, 240 k-points, spin-polarised, 6 steps): 45 to 50 s each on 16 vCPUs (AMD EPYC).", "Our DFT code, r²SCAN single point with band energies (7 atoms, 432 k-points, bands at 314 k-points, spin-polarised): 47 s on 16 vCPUs (AMD EPYC).", "Our DFT code, r²SCAN single point with density of states (7 atoms, 108 k-points, 864-point k-mesh for the density of states, spin-polarised): 27 s on 16 vCPUs (AMD EPYC).", "Our DFT code, r²SCAN+SOC single point with density of states (7 atoms, 108 k-points, 864-point k-mesh for the density of states): 83 s on 16 vCPUs (AMD EPYC).", "Together these used 1.9 vCPU-hours."]}}